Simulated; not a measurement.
{"formula": "AgAuO2", "space_group": "Pmmm", "property": "band gap", "method": {"name": "HSE06, without phonons or spin–orbit coupling, but for the values that name the coupling", "program": "dft", "known_error": "In our one test on a compound with trivalent Cu, Ag or Au, the mixed-valent AgO, HSE06's gap was a few tenths of an eV narrower than the measured one, though it often overstates other metals' gaps between d levels."}, "notes": ["HSE06's band edges were sought on its k-mesh, at points where the ground state's bands lie at or near their edges, and where its own levels pointed to a narrower gap. So a place that symmetry doesn't fix is usually taken from those bands, and is only rough.", "The change that spin–orbit coupling makes to the gap is from HSE06 made self-consistent with it.", "Coordinates of k are in the reciprocal axes of the conventional cell.", "The remaining notes are on the crystal's structure and ground state.", "r²SCAN puts Cu's and Ag's filled d levels too high, so such a compound's gap is typically 0.8 to 1.5 eV too narrow, and can close."], "caution": "The crystal's structure or ground state is in some doubt; see the notes after the results.", "values": {"band_gap_eV": 0.53, "gap_type": "indirect", "valence_top_at": "zone-boundary point k = (0.5, 0, 0.5)", "conduction_bottom_at": "near k = (0.26, 0, 0.5)", "least_direct_gap_eV": 1.04, "least_direct_gap_at": "near k = (0.26, 0, 0.5)", "band_gap_with_spin_orbit_eV": 0.63, "least_direct_gap_with_spin_orbit_eV": 1.14}, "structure": {"cell": {"a": 3.045, "b": 3.472, "c": 5.733}, "sites": [["Ag", "1a", 0, 0, 0], ["Au", "1h", 0.5, 0.5, 0.5], ["O", "2r", 0, 0.5, 0.2688]], "relaxed_in": "r²SCAN", "starting_structure": "a calculated one from the Alexandria database"}, "ground_state": {"method": "r²SCAN", "program": "dft", "energy_above_hull_meV_per_atom": 60, "band_gap_eV": 0.0, "band_gap_with_spin_orbit_eV": 0.0, "magnetic_order": "none"}, "notes_on_the_results": {"notes": ["The structure was relaxed as a metal's, since r²SCAN leaves it no gap.", "In hindsight, the test on AgO probably shows no error of HSE06's.", "The remaining notes are on the crystal's structure and ground state.", "The crystal lies 60 meV per atom above another structure of this formula, one from the Materials Project in space group P2_1/c."]}, "run_times": {"this_property": ["HSE06 single point with band energies (4 atoms, 256 k-points, bands at 5 k-points): 9 s on 16 vCPUs (Intel Xeon).", "HSE06 single point (4 atoms, 256 k-points): 11 s on 16 vCPUs (Intel Xeon).", "HSE06+SOC single point with band energies (4 atoms, 256 k-points, bands at 2 k-points): 23 s on 16 vCPUs (AMD EPYC).", "Together these used 11 vCPU-minutes."]}}